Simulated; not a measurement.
{"material": "monolayer SnO on Ni(100)", "family": "contacts to monolayer semiconductors", "design": {"channel": "SnO", "contact": "Ni", "face": "(100)"}, "system": "monolayer SnO on Ni(100)", "channel": "SnO", "contact": "Ni", "contact_structure": "fcc", "contact_face": "(100)", "method": "One unstrained sheet on a slab of the contact, relaxed in r²SCAN+rVV10 by our DFT code, with 0.1 eV of Gaussian smearing, from a structure that the learned potential PET-MAD had chosen and relaxed. The free sheet's HSE06 band edges, with spin–orbit shifts from r²SCAN in VASP, are placed by the electrostatic potential at the sheet's innermost atoms. The values are the cells' weighted mean.", "check_against_measurements": {"summary": "Against published spectra of 18 monolayers on clean conductors (such as those of Bruix et al.), hole barriers were 0.20 eV off (root mean square, and 0.64 at worst), and the change from one channel to another 0.13 eV off, while three monolayer transistors' electron barriers (Xing et al. and Liu et al.) were 0.16 to 0.63 eV under the calculated ones. The change from one contact to another is much less sure: in those spectra it was 0.23 eV off, no better than predicting no change (0.20), and in devices, mostly of thicker flakes that were calculated as one sheet, it was 0.34 eV off against 0.42, a gain that rests on one laboratory's series, with only 5 of 14 large calculated changes measured at half their size or more. One more measured contact gave no result, as its relaxation didn't settle. A later comparison, with one spectrum each of MoSSe, WSSe, PtTe₂, phosphorene, arsenene and PbI₂ (such as that of Sakano et al.), was worse: their hole barriers were 0.38 eV off (0.73 for phosphorene), and a change of channel 0.41 eV, against 0.73 for predicting none. Beyond those, only the dichalcogenides of Mo and W, PtSe₂, InSe and GaSe were compared. The other properties, the metallic compounds and most of the other contacts weren't.", "properties": {"electron barrier": {"bar": "missed, with an error of 0.23 eV in a change of contact in spectra, against 0.20 for predicting no change, though it met the bar in devices and, over all the spectra, for a change of channel", "least_change_taken_as_resolved": "0.45 eV"}, "hole barrier": {"bar": "missed, with an error of 0.23 eV in a change of contact in spectra, against 0.20 for predicting no change, though it met the bar in devices and, over all the spectra, for a change of channel", "least_change_taken_as_resolved": "0.45 eV"}}, "failed": {"a barrier's change between two contacts, against spectra": "an error in a change of 0.23 eV, against a bar of 0.40 and 0.20 for predicting no change, though it beat that against devices"}}, "limits": "This is an ideal, clean and static contact to an undoped sheet, unlike a metal that is evaporated straight onto one. The free sheet's edges are moved rigidly, which leaves out the contact's screening of the gap and the mixing of their states. Barriers read from transistors can be far lower. Only pure Fe, Co and Ni have spin, and no charge density wave is looked for, though a contact's free top layer can relax into one. The sheet can shift one thin slab's work function by up to about 0.3 eV.", "caution": "Some of these results are doubtful; see the notes after them.", "definitions": "The electron barrier is the sheet's conduction edge less the Fermi level, and the hole barrier the Fermi level less its valence edge. The spacing is between the two facing planes of atoms. The work of separation parts the two without letting either relax.", "free_sheet": {"structure": "litharge type", "lattice_A": [3.755, 3.755], "ionisation_energy_eV": 6.131, "electron_affinity_eV": 2.143}, "values": {"electron_barrier_eV": 1.811, "hole_barrier_eV": 2.177, "work_function_of_slab_underside_eV": 5.005, "vacuum_level_change_on_adding_sheet_eV": -0.977, "rigid_work_of_separation_J_per_m2": 1.964, "spacing_between_outer_planes_A": 2.157}, "cells": [{"contact_thickness": "5 planes", "contact_strains": [0.0214, 0.0214], "area_A2": 56.4, "weight": 0.5, "values": {"electron_barrier_eV": 1.81, "hole_barrier_eV": 2.178, "work_function_of_slab_underside_eV": 5.01, "vacuum_level_change_on_adding_sheet_eV": -0.982, "rigid_work_of_separation_J_per_m2": 1.957, "spacing_between_outer_planes_A": 2.156}, "largest_force_eV_per_A": 0.003, "structure_from_learned_potential": {"cell_A": [[7.51, 0.0, 0.0], [0.0, 7.51, 0.0], [0.0, 0.0, 25.079]], "symbols": ["Sn", "Sn", "O", "O", "Sn", "Sn", "O", "O", "Sn", "Sn", "O", "O", "Sn", "Sn", "O", "O", "Ni", "Ni", "Ni", "Ni", "Ni", "Ni", "Ni", "Ni", "Ni", "Ni", "Ni", "Ni", "Ni", "Ni", "Ni", "Ni", "Ni", "Ni", "Ni", "Ni", "Ni", "Ni", "Ni", "Ni", "Ni", "Ni", "Ni", "Ni", "Ni", "Ni", "Ni", "Ni", "Ni", "Ni", "Ni", "Ni", "Ni", "Ni", "Ni", "Ni", "Ni", "Ni", "Ni", "Ni", "Ni"], "positions_A": [[5.582, 3.099, 18.077], [7.493, 5.015, 15.863], [5.612, 5.014, 16.945], [7.495, 3.131, 16.942], [5.581, 6.928, 18.079], [7.495, 8.766, 15.752], [5.615, 8.768, 16.846], [7.495, 6.898, 16.946], [9.409, 3.101, 18.076], [11.251, 5.014, 15.751], [9.377, 5.014, 16.94], [11.25, 3.135, 16.847], [9.411, 6.926, 18.077], [11.25, 8.768, 15.615], [9.378, 8.768, 16.847], [11.25, 6.895, 16.844], [5.035, 5.006, 13.626], [5.008, 2.503, 13.644], [5.008, -0.002, 13.644], [2.476, 5.005, 13.618], [2.502, 2.504, 13.638], [2.502, -0.003, 13.638], [0.001, 5.003, 13.528], [0.0, 2.53, 13.621], [-0.001, -0.028, 13.625], [6.244, 6.271, 11.957], [6.244, 3.741, 11.958], [6.254, 1.251, 11.974], [3.756, 6.261, 11.973], [3.756, 3.75, 11.974], [3.756, 1.251, 11.972], [1.263, 6.271, 11.956], [1.264, 3.741, 11.956], [1.254, 1.25, 11.972], [0.0, 0.0, 10.286], [0.0, 5.006, 10.286], [0.0, 2.503, 10.286], [5.006, 0.0, 10.286], [5.006, 5.006, 10.286], [5.006, 2.503, 10.286], [2.503, 0.0, 10.286], [2.503, 5.006, 10.286], [2.503, 2.503, 10.286], [1.252, 1.252, 8.611], [1.252, 6.258, 8.611], [1.252, 3.755, 8.611], [6.258, 1.252, 8.611], [6.258, 6.258, 8.611], [6.258, 3.755, 8.611], [3.755, 1.252, 8.611], [3.755, 6.258, 8.611], [3.755, 3.755, 8.611], [2.503, 2.503, 7.0], [2.503, 0.0, 7.0], [2.503, 5.006, 7.0], [0.0, 2.503, 7.0], [0.0, 0.0, 7.0], [0.0, 5.006, 7.0], [5.006, 2.503, 7.0], [5.006, 0.0, 7.0], [5.006, 5.006, 7.0]]}, "structure_after_dft": {"cell_A": [[7.51, 0.0, 0.0], [0.0, 7.51, 0.0], [0.0, 0.0, 25.079]], "symbols": ["Sn", "Sn", "O", "O", "Sn", "Sn", "O", "O", "Sn", "Sn", "O", "O", "Sn", "Sn", "O", "O", "Ni", "Ni", "Ni", "Ni", "Ni", "Ni", "Ni", "Ni", "Ni", "Ni", "Ni", "Ni", "Ni", "Ni", "Ni", "Ni", "Ni", "Ni", "Ni", "Ni", "Ni", "Ni", "Ni", "Ni", "Ni", "Ni", "Ni", "Ni", "Ni", "Ni", "Ni", "Ni", "Ni", "Ni", "Ni", "Ni", "Ni", "Ni", "Ni", "Ni", "Ni", "Ni", "Ni", "Ni", "Ni"], "positions_A": [[5.591, 3.103, 18.13], [7.501, 5.014, 15.894], [5.62, 5.014, 17.008], [7.501, 3.132, 17.006], [5.591, 6.924, 18.131], [7.501, 8.768, 15.802], [5.621, 8.768, 16.916], [7.501, 6.895, 17.008], [9.411, 3.103, 18.129], [11.257, 5.014, 15.802], [9.382, 5.014, 17.007], [11.257, 3.134, 16.916], [9.412, 6.924, 18.13], [11.258, 8.767, 15.656], [9.382, 8.768, 16.916], [11.257, 6.893, 16.916], [5.03, 5.007, 13.636], [5.009, 2.506, 13.655], [5.009, -0.003, 13.656], [2.478, 5.007, 13.633], [2.499, 2.507, 13.654], [2.5, -0.003, 13.655], [-0.0, 5.006, 13.54], [-0.0, 2.528, 13.633], [-0.0, -0.024, 13.635], [6.243, 6.273, 11.968], [6.243, 3.74, 11.967], [6.252, 1.251, 11.983], [3.755, 6.264, 11.983], [3.755, 3.75, 11.983], [3.755, 1.252, 11.986], [1.266, 6.273, 11.967], [1.266, 3.74, 11.967], [1.256, 1.251, 11.983], [0.0, 0.0, 10.283], [0.0, 5.006, 10.283], [0.0, 2.503, 10.283], [5.006, 0.0, 10.283], [5.006, 5.006, 10.283], [5.006, 2.503, 10.283], [2.503, 0.0, 10.283], [2.503, 5.006, 10.283], [2.503, 2.503, 10.283], [1.252, 1.252, 8.567], [1.252, 6.258, 8.567], [1.252, 3.755, 8.567], [6.258, 1.252, 8.567], [6.258, 6.258, 8.567], [6.258, 3.755, 8.567], [3.755, 1.252, 8.567], [3.755, 6.258, 8.567], [3.755, 3.755, 8.567], [2.503, 2.503, 6.95], [2.503, 0.0, 6.95], [2.503, 5.006, 6.95], [0.0, 2.503, 6.95], [0.0, 0.0, 6.95], [0.0, 5.006, 6.95], [5.006, 2.503, 6.95], [5.006, 0.0, 6.95], [5.006, 5.006, 6.95]]}}, {"contact_thickness": "6 planes", "contact_strains": [0.0214, 0.0214], "area_A2": 56.4, "weight": 0.5, "values": {"electron_barrier_eV": 1.812, "hole_barrier_eV": 2.176, "work_function_of_slab_underside_eV": 5.0, "vacuum_level_change_on_adding_sheet_eV": -0.972, "rigid_work_of_separation_J_per_m2": 1.971, "spacing_between_outer_planes_A": 2.158}, "largest_force_eV_per_A": 0.005, "structure_from_learned_potential": {"cell_A": [[7.51, 0.0, 0.0], [0.0, 7.51, 0.0], [0.0, 0.0, 26.75]], "symbols": ["Sn", "Sn", "O", "O", "Sn", "Sn", "O", "O", "Sn", "Sn", "O", "O", "Sn", "Sn", "O", "O", "Ni", "Ni", "Ni", "Ni", "Ni", "Ni", "Ni", "Ni", "Ni", "Ni", "Ni", "Ni", "Ni", "Ni", "Ni", "Ni", "Ni", "Ni", "Ni", "Ni", "Ni", "Ni", "Ni", "Ni", "Ni", "Ni", "Ni", "Ni", "Ni", "Ni", "Ni", "Ni", "Ni", "Ni", "Ni", "Ni", "Ni", "Ni", "Ni", "Ni", "Ni", "Ni", "Ni", "Ni", "Ni", "Ni", "Ni", "Ni", "Ni", "Ni", "Ni", "Ni", "Ni", "Ni"], "positions_A": [[5.597, 0.589, 19.75], [7.508, 2.505, 17.534], [5.627, 2.504, 18.618], [7.507, 0.62, 18.613], [5.596, 4.418, 19.75], [7.507, 6.257, 17.423], [5.626, 6.259, 18.516], [7.508, 4.389, 18.614], [9.42, 0.59, 19.749], [11.263, 2.504, 17.426], [9.388, 2.504, 18.616], [11.263, 0.626, 18.524], [9.421, 4.418, 19.75], [11.261, 6.259, 17.288], [9.389, 6.259, 18.518], [11.262, 4.385, 18.522], [5.007, 5.004, 15.315], [5.034, 2.503, 15.296], [5.008, 0.0, 15.316], [2.502, 5.004, 15.313], [2.476, 2.502, 15.296], [2.503, 0.001, 15.315], [-0.001, 4.976, 15.295], [-0.0, 2.499, 15.198], [0.001, 0.026, 15.294], [6.254, 6.257, 13.648], [6.244, 3.768, 13.63], [6.244, 1.237, 13.631], [3.755, 6.258, 13.646], [3.755, 3.758, 13.647], [3.755, 1.247, 13.648], [1.256, 6.257, 13.647], [1.265, 3.767, 13.63], [1.266, 1.237, 13.63], [0.0, 0.0, 11.96], [0.0, 5.006, 11.96], [0.0, 2.503, 11.96], [5.006, 0.0, 11.96], [5.006, 5.006, 11.96], [5.006, 2.503, 11.96], [2.503, 0.0, 11.96], [2.503, 5.006, 11.96], [2.503, 2.503, 11.96], [1.252, 1.252, 10.284], [1.252, 6.258, 10.284], [1.252, 3.755, 10.284], [6.258, 1.252, 10.284], [6.258, 6.258, 10.284], [6.258, 3.755, 10.284], [3.755, 1.252, 10.284], [3.755, 6.258, 10.284], [3.755, 3.755, 10.284], [2.503, 2.503, 8.611], [2.503, 0.0, 8.611], [2.503, 5.006, 8.611], [0.0, 2.503, 8.611], [0.0, 0.0, 8.611], [0.0, 5.006, 8.611], [5.006, 2.503, 8.611], [5.006, 0.0, 8.611], [5.006, 5.006, 8.611], [3.755, 3.755, 7.0], [3.755, 1.252, 7.0], [3.755, 6.258, 7.0], [1.252, 3.755, 7.0], [1.252, 1.252, 7.0], [1.252, 6.258, 7.0], [6.258, 3.755, 7.0], [6.258, 1.252, 7.0], [6.258, 6.258, 7.0]]}, "structure_after_dft": {"cell_A": [[7.51, 0.0, 0.0], [0.0, 7.51, 0.0], [0.0, 0.0, 26.75]], "symbols": ["Sn", "Sn", "O", "O", "Sn", "Sn", "O", "O", "Sn", "Sn", "O", "O", "Sn", "Sn", "O", "O", "Ni", "Ni", "Ni", "Ni", "Ni", "Ni", "Ni", "Ni", "Ni", "Ni", "Ni", "Ni", "Ni", "Ni", "Ni", "Ni", "Ni", "Ni", "Ni", "Ni", "Ni", "Ni", "Ni", "Ni", "Ni", "Ni", "Ni", "Ni", "Ni", "Ni", "Ni", "Ni", "Ni", "Ni", "Ni", "Ni", "Ni", "Ni", "Ni", "Ni", "Ni", "Ni", "Ni", "Ni", "Ni", "Ni", "Ni", "Ni", "Ni", "Ni", "Ni", "Ni", "Ni", "Ni"], "positions_A": [[5.6, 0.595, 19.813], [7.51, 2.506, 17.577], [5.63, 2.505, 18.689], [7.51, 0.623, 18.689], [5.6, 4.415, 19.813], [7.51, 6.26, 17.485], [5.63, 6.26, 18.599], [7.51, 4.388, 18.689], [9.42, 0.595, 19.813], [11.265, 2.505, 17.485], [9.39, 2.505, 18.69], [11.265, 0.627, 18.599], [9.42, 4.415, 19.813], [11.265, 6.26, 17.339], [9.391, 6.26, 18.599], [11.265, 4.384, 18.599], [5.008, 5.005, 15.334], [5.03, 2.503, 15.315], [5.008, 0.002, 15.334], [2.502, 5.005, 15.334], [2.479, 2.503, 15.315], [2.502, 0.002, 15.334], [-0.0, 4.982, 15.315], [-0.0, 2.503, 15.222], [-0.0, 0.024, 15.314], [6.253, 6.258, 13.661], [6.243, 3.77, 13.647], [6.243, 1.237, 13.646], [3.755, 6.258, 13.661], [3.755, 3.76, 13.661], [3.755, 1.246, 13.661], [1.257, 6.258, 13.661], [1.266, 3.77, 13.647], [1.266, 1.237, 13.646], [0.0, 0.0, 11.963], [0.0, 5.006, 11.963], [0.0, 2.503, 11.963], [5.006, 0.0, 11.963], [5.006, 5.006, 11.963], [5.006, 2.503, 11.963], [2.503, 0.0, 11.963], [2.503, 5.006, 11.963], [2.503, 2.503, 11.963], [1.252, 1.252, 10.269], [1.252, 6.258, 10.269], [1.252, 3.755, 10.269], [6.258, 1.252, 10.269], [6.258, 6.258, 10.269], [6.258, 3.755, 10.269], [3.755, 1.252, 10.269], [3.755, 6.258, 10.269], [3.755, 3.755, 10.269], [2.503, 2.503, 8.558], [2.503, 0.0, 8.558], [2.503, 5.006, 8.558], [0.0, 2.503, 8.558], [0.0, 0.0, 8.558], [0.0, 5.006, 8.558], [5.006, 2.503, 8.558], [5.006, 0.0, 8.558], [5.006, 5.006, 8.558], [3.755, 3.755, 6.94], [3.755, 1.252, 6.94], [3.755, 6.258, 6.94], [1.252, 3.755, 6.94], [1.252, 1.252, 6.94], [1.252, 6.258, 6.94], [6.258, 3.755, 6.94], [6.258, 1.252, 6.94], [6.258, 6.258, 6.94]]}}], "notes_on_the_results": {"notes": ["the sheet is chemically bound, by over 1 J/m², so mixed states may lie in its gap, and the barriers only say where the free sheet's edges would lie"]}, "run_times": ["starting structure from the learned potential PET-MAD, 2 runs (61 to 70 atoms): 40 to 60 s each on 16 vCPUs (AMD EPYC).", "r²SCAN+rVV10 relaxation in our DFT code, 2 runs (61 to 70 atoms): 501 to 636 s each on 60 vCPUs (Intel Xeon).", "r²SCAN+rVV10 single point in our DFT code, 2 runs (61 to 70 atoms): 818 to 1,520 s each on 60 vCPUs (AMD EPYC, Intel Xeon).", "r²SCAN+rVV10 single points on the whole and its two parts in our DFT code, 2 runs (61 to 70 atoms): 570 to 861 s each on 60 vCPUs (Intel Xeon)."]}